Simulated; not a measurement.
{"formula": "LuFe6Sn6", "space_group": "P6/mmm", "property": "Bader charges", "method": {"name": "r²SCAN, with Bader's analysis of the density", "program": "our DFT code", "known_error": "In our tests on over 100 crystals, our DFT code's and VASP's mean charges of an element differed by 0.01 e in the median, and by about 0.3 e at most, in perchlorates, where our DFT code's match a calculation with all the electrons."}, "notes": ["Sites are numbered by element in the order of the structure's list, and are given only where an element's atoms differ by 0.05 e or more.", "A Bader charge is not an oxidation state: in a salt it's usually smaller, and in an alloy it also counts how the atoms share the space.", "Our own script averages the atoms' charges, and gives any maximum of the density on a bond between two like atoms of a non-metal or metalloid to those atoms.", "Electrons between the atoms, as in an electride, count as an atom's unless the density has a maximum there.", "The values leave out spin–orbit coupling.", "The remaining notes are on the crystal's structure and ground state.", "r²SCAN puts the magnetic metals Cr, Fe and Co too low in energy beside many of their compounds, so one that has been made can seem unstable, most of all where that element is among its competing phases. r²SCAN puts grey tin, the reference for Sn, about 0.1 eV per atom too far below white tin, the metal (against the real difference in Mehl et al., arXiv:2010.07168). So a metal's formation energy can be about 0.1 eV too high for each Sn atom, as our fit to measured intermetallics also finds, with a wide scatter. That changes its energy above the hull only where elemental Sn is a competing phase.", "r²SCAN can give a metal moments that are too large, or that the real one lacks, and can choose the wrong order."], "values": {"mean_charges_e": {"Lu": 1.5, "Fe": 0.01, "Sn": -0.26}, "charges_of_unlike_sites_e": {"Sn1": -0.52, "Sn2": 0.01, "Sn3": -0.27}, "mean_basin_volumes_Å3": {"Lu": 15.1, "Fe": 13.5, "Sn": 21.5}}, "structure": {"cell": {"a": 5.395, "c": 8.932}, "sites": [["Lu", "1a", 0, 0, 0], ["Fe", "6i", 0.5, 0, 0.2468], ["Sn", "2c", "1/3", "2/3", 0], ["Sn", "2d", "1/3", "2/3", 0.5], ["Sn", "2e", 0, 0, 0.3347]], "relaxed_in": "r²SCAN", "starting_structure": "a calculated one from the Materials Project"}, "ground_state": {"method": "r²SCAN", "program": "our DFT code", "energy_above_hull_meV_per_atom": 59, "magnetic_order": "antiferromagnetic"}, "run_times": {"this_property": ["Our DFT code, r²SCAN single point with Bader charges (13 atoms, 486 k-points, spin-polarised): 56 s on 16 vCPUs (AMD EPYC)."]}}